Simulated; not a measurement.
{"formula": "CrNb2O6", "space_group": "C2/c", "property": "phonon spectrum", "method": {"name": "harmonic phonons by finite displacements in r²SCAN+U", "program": "The DFT code for the forces and phonopy 4.13 for the interpolation, with our own scripts for the force constants and sums", "known_error": "In our tests of r²SCAN on magnetic insulators, mostly with a U, the highest optical frequency at Γ, without any longitudinal shift, was typically 1% from the measured one and at worst 35% (17 crystals), and the entropy, which lacks the spins' part, up to 22% too low (4)."}, "notes": ["The force constants are from frozen waves at 8 distinct wavevectors, on a superlattice that is at least 9 Å across.", "Its magnetic state has less symmetry than its space group, as has any distortion that comes with it, which can split modes, and where it makes two kinds of one named point, the softer is listed.", "The LO–TO splitting is from Born charges and ε∞ found by perturbation theory with PBEsol+U, on the crystal as relaxed in PBEsol+U, with a U of 2.8 eV on Cr, so the longitudinal modes and the highest frequency are less sure than the rest.", "The optical frequencies at Γ are without the shift of the longitudinal modes.", "The sums over the modes are given whether or not the crystal survives to each temperature, and leave out anharmonicity, thermal expansion and the spins' part.", "An instability between the calculated wavevectors could be missed, as could a weak one to a uniform strain.", "The Debye temperature is that of a Debye spectrum with the same mean frequency, and can lie far from the usual one, which rests on the sound waves.", "The dispersion's lines are in the reciprocal axes of the conventional cell, and run from Γ up to the wave that doubles the primitive cell. A point with * is interpolated, which is least sure for the lowest branches, and can make a real mode imaginary. At ζ = 0 the longitudinal modes have their shift for that direction. On a superlattice under 10 Å across, a low mode with * can be off by half or more, as one was in our test of HfVGe. The moments make some equivalent directions unlike. Each line is only one of those, and its indices don't say which.", "Wavevectors q are in the reciprocal axes of the conventional cell.", "The remaining notes are on the crystal's structure and ground state.", "In our tests on oxides, the gap in r²SCAN with a U missed measured ones by 0.5 eV on average, and was about as often too wide as too narrow.", "r²SCAN+U can choose the wrong magnetic order, or give one to a crystal that really has none."], "caution": "Some of these results are doubtful; see the notes after them.", "structure": {"cell": {"a": 17.575, "b": 4.744, "c": 5.741, "beta": 99.62}, "sites": [["Cr", "4e", 0, 0.004, 0.25], ["Nb", "8f", 0.1712, 0.249, 0.6391], ["O", "8f", 0.0776, 0.0493, 0.5381], ["O", "8f", 0.1403, 0.4801, 0.8587], ["O", "8f", 0.2231, 0.0411, 0.3514]], "relaxed_in": "r²SCAN+U (U = 1 eV on Cr)", "starting_structure": "a calculated one from the Open Quantum Materials Database"}, "values": {"has_imaginary_modes": null, "highest_frequency_cm-1": 919, "optical_frequencies_at_gamma_cm-1": [94, 110, 115, 116, 121, 142, 149, 175, 186, 194, 205, 213, 218, 220, 235, 238, 248, 258, 264, 297, 297, 302, 308, 330, 342, 370, 372, 381, 391, 403, 407, 414, 431, 434, 440, 447, 464, 487, 495, 504, 531, 560, 566, 660, 667, 689, 699, 760, 805, 865, 902], "highest_longitudinal_frequency_at_gamma_cm-1": 913, "frequencies_at_zone_boundary_cm-1": {"q = (1, 0, 0)": [15, 53, 81, 87, 102, 110, 114, 115, 129, 170, 178, 187, 197, 201, 204, 214, 223, 230, 244, 246, 260, 268, 289, 291, 304, 314, 345, 368, 369, 373, 378, 389, 401, 409, 419, 420, 435, 439, 447, 464, 492, 497, 501, 560, 568, 660, 667, 676, 687, 748, 801, 807, 868, 899], "q = (1/2, 1/2, 1/2)": [76, 90, 91, 114, 116, 120, 121, 138, 143, 160, 167, 186, 207, 213, 230, 231, 235, 238, 242, 246, 258, 270, 281, 298, 301, 320, 329, 345, 359, 365, 384, 386, 386, 404, 409, 416, 431, 434, 474, 475, 483, 503, 507, 544, 567, 577, 649, 664, 708, 716, 831, 833, 870, 872], "q = (1/2, 1/2, 0)": [80, 88, 101, 108, 123, 131, 142, 147, 157, 161, 168, 195, 198, 204, 206, 211, 226, 233, 246, 249, 262, 280, 282, 285, 302, 315, 331, 337, 357, 366, 377, 380, 397, 398, 430, 430, 437, 455, 456, 485, 497, 500, 506, 510, 601, 604, 636, 691, 693, 769, 775, 777, 911, 916], "q = (0, 0, 1/2)": [84, 84, 111, 111, 133, 133, 146, 146, 169, 169, 178, 178, 210, 210, 217, 217, 218, 219, 243, 243, 268, 269, 297, 297, 307, 308, 331, 331, 353, 353, 391, 391, 403, 403, 425, 425, 446, 446, 471, 471, 493, 493, 527, 527, 593, 593, 655, 655, 718, 718, 844, 844, 889, 889], "q = (1, 0, 1/2)": [89, 89, 110, 110, 118, 118, 145, 145, 178, 178, 181, 181, 204, 204, 207, 207, 224, 224, 244, 244, 274, 274, 294, 295, 312, 312, 333, 333, 365, 365, 373, 373, 403, 403, 426, 426, 444, 444, 470, 470, 499, 499, 523, 523, 582, 582, 657, 657, 722, 722, 848, 848, 883, 883]}, "dispersion_cm-1": {"(ζ, 0, 0)": {"ζ = 0": [0, 0, 0, 94, 110, 116, 116, 121, 142, 149, 178, 186, 194, 205, 213, 220, 221, 235, 243, 248, 258, 264, 297, 297, 302, 308, 342, 349, 370, 372, 381, 391, 406, 407, 414, 431, 434, 440, 447, 464, 487, 502, 504, 560, 566, 660, 667, 673, 689, 742, 799, 805, 865, 902], "ζ = 1/2*": [9, 35, 61, 92, 95, 108, 113, 127, 142, 159, 180, 186, 193, 202, 213, 214, 220, 233, 244, 251, 258, 263, 291, 294, 304, 312, 343, 356, 369, 375, 379, 396, 397, 412, 414, 426, 434, 440, 448, 464, 489, 501, 501, 560, 567, 660, 667, 675, 688, 745, 800, 806, 867, 901], "ζ = 1": [15, 53, 81, 87, 102, 110, 114, 115, 129, 170, 178, 187, 197, 201, 204, 214, 223, 230, 244, 246, 260, 268, 289, 291, 304, 314, 345, 368, 369, 373, 378, 389, 401, 409, 419, 420, 435, 439, 447, 464, 492, 497, 501, 560, 568, 660, 667, 676, 687, 748, 801, 807, 868, 899]}, "(0, ζ, 0)": {"ζ = 0": [0, 0, 0, 94, 110, 115, 116, 121, 142, 149, 175, 189, 194, 205, 213, 218, 235, 238, 248, 258, 262, 296, 297, 302, 308, 330, 333, 342, 370, 372, 381, 393, 403, 407, 414, 431, 440, 446, 447, 487, 495, 504, 531, 560, 566, 598, 660, 689, 699, 749, 760, 805, 902, 913], "ζ = 1/2*": [84, 86, 101, 104, 122, 134, 144, 150, 158, 160, 170, 187, 196, 202, 203, 210, 234, 238, 248, 251, 251, 280, 283, 289, 296, 316, 330, 339, 358, 368, 369, 388, 392, 401, 429, 431, 437, 456, 456, 486, 497, 502, 504, 510, 600, 605, 636, 692, 693, 768, 775, 777, 911, 916], "ζ = 1": [15, 53, 81, 87, 102, 110, 114, 115, 129, 170, 178, 187, 197, 201, 204, 214, 223, 230, 244, 246, 260, 268, 289, 291, 304, 314, 345, 368, 369, 373, 378, 389, 401, 409, 419, 420, 435, 439, 447, 464, 492, 497, 501, 560, 568, 660, 667, 676, 687, 748, 801, 807, 868, 899]}, "(0, 0, ζ)": {"ζ = 0": [0, 0, 0, 94, 110, 116, 121, 122, 142, 149, 181, 186, 194, 205, 213, 220, 220, 235, 248, 254, 258, 264, 297, 297, 308, 330, 342, 366, 370, 372, 381, 391, 404, 407, 414, 434, 440, 447, 461, 464, 487, 495, 504, 560, 566, 609, 660, 667, 689, 759, 805, 848, 865, 902], "ζ = 1/4*": [52, 55, 95, 103, 112, 135, 136, 144, 148, 166, 171, 177, 189, 199, 210, 212, 236, 240, 243, 248, 257, 264, 301, 308, 310, 322, 323, 355, 359, 362, 384, 396, 400, 409, 416, 429, 441, 452, 460, 471, 484, 498, 515, 551, 571, 610, 660, 662, 678, 769, 800, 863, 870, 899], "ζ = 1/2": [84, 84, 111, 111, 133, 133, 146, 146, 169, 169, 178, 178, 210, 210, 217, 217, 218, 219, 243, 243, 268, 269, 297, 297, 307, 308, 331, 331, 353, 353, 391, 391, 403, 403, 425, 425, 446, 446, 471, 471, 493, 493, 527, 527, 593, 593, 655, 655, 718, 718, 844, 844, 889, 889]}}, "density_of_states": {"bin_width_cm-1": 50, "percent_of_modes": [1, 5, 9, 8, 13, 8, 8, 10, 9, 7, 4, 3, 1, 4, 1, 3, 2, 3, 1]}, "mean_frequency_cm-1": 372, "mean_frequency_by_element_cm-1": {"Cr": 235, "Nb": 248, "O": 436}, "debye_temperature_of_the_mean_frequency_K": 714, "widest_gap_cm-1": 0, "zero_point_energy_meV_per_atom": 69.2, "vibrational_free_energy_meV_per_atom": {"50 K": 69, "100 K": 68, "200 K": 59, "298 K": 44, "600 K": -40, "1000 K": -206}, "vibrational_entropy_J_per_K_mol_atoms": {"50 K": 1.0, "100 K": 4.3, "200 K": 11.9, "298 K": 18.7, "600 K": 33.5, "1000 K": 45.6}, "isochoric_heat_capacity_J_per_K_mol_atoms": {"50 K": 2.5, "100 K": 7.4, "200 K": 14.8, "298 K": 18.8, "600 K": 23.0, "1000 K": 24.2}, "isochoric_specific_heat_at_298_K_J_per_g_K": 0.506, "mean_on_site_force_constant_N_per_m": {"Cr": 237, "Nb": 484, "O": 221}, "rms_displacement_along_one_axis_at_298_K_Å": null, "rms_displacement_along_one_axis_at_0_K_Å": null, "rms_displacement_by_axis_at_298_K_Å": null}, "ground_state": {"method": "r²SCAN+U", "program": "dft", "energy_above_hull_meV_per_atom": 50, "magnetic_order": "antiferromagnetic"}, "notes_on_the_results": {"notes": ["The zone's boundary is listed only where a wave doubles the cell. The softest mode there has 65% of its kinetic energy on Nb and 34% on O, and moves the atoms mostly along b.", "The spectrum has no gap wider than 6 cm⁻¹.", "A mode at Γ or on the zone's boundary is too soft, beside the calculation's noise, to be sure of its frequency or that it's real, so the displacements are unsettled and may be far off, and the sums at 50 to 200 K are less sure than the rest.", "The forces are those of its calculated antiferromagnetic order at 0 K.", "The remaining notes are on the crystal's structure and ground state.", "Another structure of this formula, one built by analogy with a form of CrTa₂O₆, in space group P4_2/mnm, lies 46 meV per atom below the crystal."]}, "run_times": {"this_property": ["r²SCAN+U single point, 244 runs (spin-polarised): from 31 s (36 atoms, 64 k-points) to 4.7 min (72 atoms, 32 k-points) on 16 vCPUs, summing to 6.8 h.", "PBEsol+U single point, 3 runs (36 atoms, spin-polarised): from 18 s (24 k-points) to 48 s (84 k-points) on 16 vCPUs (Intel Xeon), summing to 98 s.", "PBEsol+U search for the lowest filling of the orbitals (36 atoms, 8 k-points, spin-polarised, light settings): 27 s on 4 vCPUs (Intel Xeon).", "PBEsol+U relaxation (36 atoms, 24 k-points, spin-polarised, 7 steps): 34 s on 16 vCPUs (Intel Xeon).", "PBEsol+U single point with band energies, 3 runs (36 atoms, 84 k-points, spin-polarised): from 62 s (bands at 45 k-points) to 98 s (bands at 94 k-points) on 16 vCPUs (Intel Xeon), summing to 4.3 min.", "PBEsol+U DFPT permittivity and Born charges with their ground state (36 atoms, 36 k-points, further k-points of its own for the field's response, spin-polarised): 2.1 min on 16 vCPUs (Intel Xeon).", "phonopy, phonon spectrum and thermal properties from given force constants (18 atoms): 8 s on 4 vCPUs (AMD EPYC).", "phonopy, phonon density of states from given force constants (18 atoms): 4 s on 4 vCPUs (AMD EPYC).", "phonopy, phonon dispersion from given force constants (18 atoms): 2 s on 4 vCPUs (AMD EPYC).", "Together these used 112 vCPU-hours."]}}